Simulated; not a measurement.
{"formula": "HfMo2O8", "space_group": "C2/c", "property": "surface energy and band edges", "of": {"face": "(0 0 1)", "termination": "O, with O at 0.11 Å and O at 0.64 Å beneath it as cut"}, "method": {"name": "r²SCAN on a slab, with HSE06 for the band edges that are marked so", "program": "dft", "known_error": "In our tests on ten faces, ionisation energies were on average 0.4 eV off in HSE06 and 0.8 in r²SCAN, and up to 1.1 and 1.7 too low (MgO), and seven faces' affinities 0.3 and 0.4 eV off on average, and up to 0.9 and 1.2; the surface energy is untested."}, "notes": ["The band edges are the crystal's own, and leave out the face's states in the gap.", "The cut breaks 4.4 Hf–O (2.22 Å) and 4.4 Mo–O (1.99 Å) bonds per nm², for the two new faces together.", "The slab is bare and stoichiometric. A learned potential (PET-OMat) chose its cut and starting positions, from which r²SCAN relaxed it, with its middle held. A reconstruction may have been missed.", "The values leave out spin–orbit coupling.", "The remaining notes are on the crystal's structure and ground state.", "In a wide-gap oxide of Ti, V, Nb, Ta, Mo or W, the gap in r²SCAN is typically 0 to 15% below the measured edge of absorption, by our tests."], "structure": {"cell": {"a": 11.455, "b": 7.881, "c": 7.444, "beta": 122.29}, "sites": [["Hf", "4e", 0, 0.0192, 0.25], ["Mo", "8f", 0.2179, 0.2781, 0.7577], ["O", "8f", 0.093, 0.1127, 0.5799], ["O", "8f", 0.1334, 0.4629, 0.6639], ["O", "8f", 0.1451, 0.2034, 0.2872], ["O", "8f", 0.1533, 0.1644, 0.9381]], "relaxed_in": "r²SCAN", "starting_structure": "a calculated one from the Materials Project", "slab": {"atoms": 66, "thickness_A": 18.9, "surface_cell": {"a": 6.95, "b": 6.95, "gamma": 110.9}}}, "values": {"surface_energy_J_per_m2": 0.59, "ionisation_energy_eV": 8.43, "electron_affinity_eV": 5.11, "ionisation_energy_hse06_eV": 9.21, "electron_affinity_hse06_eV": 4.83, "gap_at_face_eV": 3.14, "filled_surface_states_above_valence_top_eV": 0.17, "tensile_surface_stress_averaged_over_directions_N_per_m": 2.3, "outer_atoms_move_out_from_slab_middle_A": {"O": 0.06}}, "ground_state": {"method": "r²SCAN", "program": "dft", "energy_above_hull_meV_per_atom": 0, "magnetic_order": "none"}, "run_times": {"this_property": ["The learned potential PET-OMat, first guess at the structure, which DFT may not use (22 atoms): 8 s on 4 vCPUs (Intel Xeon).", "The learned potential PET-OMat, screening and relaxations of candidate slabs, 4 runs: from 1.8 min (at most 128 atoms, 1 face) to 12 min (at most 128 atoms, 13 faces) on 16 vCPUs (Intel Xeon), summing to 22 min.", "r²SCAN relaxation in a fixed cell, 6 runs (9 k-points, cell with vacuum): from 76 s (44 atoms, 7 steps) to 4.9 min (44 atoms, 8 steps) on 16 vCPUs, summing to 20 min.", "r²SCAN single point, 6 runs (9 k-points, cell with vacuum): from 13 s (44 atoms) to 61 s (66 atoms) on 16 vCPUs, summing to 3.2 min.", "r²SCAN single point, 6 runs: from 9 s (22 atoms, 36 k-points) to 40 s (44 atoms, 4 k-points, cell with vacuum) on 4 vCPUs (AMD EPYC), summing to 2.3 min.", "r²SCAN single point with band energies, 3 runs (66 atoms, 9 k-points, bands at 20 k-points, cell with vacuum): 73 to 92 s each on 16 vCPUs (AMD EPYC), summing to 4.0 min.", "r²SCAN single point with band energies (22 atoms, 3×3×3 k-mesh, bands at 1 k-point): 8 s on 4 vCPUs (AMD EPYC).", "HSE06 single point with band energies (22 atoms, 3×3×3 k-mesh, bands at 3 k-points): 86 s on 16 vCPUs (Intel Xeon).", "HSE06 single point, 3 runs (44 atoms, 4 k-points, cell with vacuum): 5.1 to 7.5 min each on 16 vCPUs (AMD EPYC), summing to 19 min.", "Together these used 19 vCPU-hours.", "These runs were for 3 cuts of its faces together."]}}